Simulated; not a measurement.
{"formula": "Al4SiO8", "space_group": "C2/m", "property": "point defect", "of": {"defect": "P on Si's site"}, "method": {"name": "HSE06 supercell at one k-point, with the atoms held where r²SCAN left them after a search in PBEsol, and corrected for its size", "program": "VASP 6.6.1, with our DFT code for the band gap and the permittivities, and pydefect 0.10.1 for the correction"}, "notes": ["Charges from +1 to −1 were calculated, in a supercell of 104 atoms whose images lie 10.7 Å apart. There, at one mean-value k-point, away from Γ, VASP relaxed eleven defect structures with PBEsol, and then, with r²SCAN, the best at each charge that the defect held. A relaxation stops, often at its first step in the second functional, once it is predicted to gain under 4 meV more in the first or 8 meV in the second, and that gain is counted. One that runs out of steps may have up to 50 meV left. The size correction (after Kumagai and Oba) uses a static permittivity of 7.1 to 10.0 by axis.", "Only the nearest neighbours are listed, so longer bonds may be left out.", "The remaining notes are on the crystal's structure and ground state.", "The gap in r²SCAN is typically 20 to 30% too narrow, by our tests."], "caution": "Some of these results are doubtful; see the notes after them.", "values": {"host_band_gap_eV": 6.63, "stable_charges": [1, -1], "further_charges_may_be_stable": true, "transition_levels": [{"charges": "+1/-1", "above_valence_band_eV": 4.9, "below_conduction_band_eV": 1.73}]}, "structure": {"cell": {"a": 11.779, "b": 2.854, "c": 9.036, "beta": 125.56}, "sites": [["Al", "4i", 0.2415, 0, 0.6399], ["Al", "4i", 0.4611, 0, 0.2804], ["Si", "2a", 0, 0, 0], ["O", "4i", 0.1116, 0, 0.6974], ["O", "4i", 0.1577, 0, 0.2116], ["O", "4i", 0.3558, 0, 0.5391], ["O", "4i", 0.4427, 0, 0.0728]], "relaxed_in": "r²SCAN", "starting_structure": "a calculated one from the Open Quantum Materials Database"}, "ground_state": {"method": "r²SCAN", "program": "our DFT code", "energy_above_hull_meV_per_atom": 61, "magnetic_order": "none"}, "notes_on_the_results": {"notes": ["VASP then ran HSE06 on three of the defect's structures and on the perfect cell, with the atoms held. Those are the states that were stable in r²SCAN or might become so, and the hybrid hasn't tested any other charge. The valence-band top is the perfect cell's highest level, moved by r²SCAN's step from its k-point to the true top, and the gap of 6.6 eV is HSE06's by our DFT code.", "As the Fermi level rises through the gap, the defect's charge goes from +1 to −1. (+1/−1) lies 4.90 eV above the valence-band top and 1.73 eV below the conduction-band bottom. It takes more than one electron at once, but there the charge 0 lies 0.07 eV higher, so near that a negative U isn't shown.", "Counting from the valence-band top, the study from r²SCAN's energies, in the same gap, has (+1/0) at 4.87 eV; (0/−1) at 4.96 eV.", "At a charge of +1, it has 6 O at 1.67 to 1.78 Å, where Si had 6 O at 1.72 to 1.86 Å. At a charge of −1, it has 4 O at 1.79 to 1.84 Å, where Si had 6 O at 1.72 to 1.86 Å (of which 2 O are now 2.43 to 2.46 Å away).", "HSE06 often makes so wide a gap too narrow, by a few tenths of an eV or, in the widest, by over 2 eV, so levels may lie further from one edge or both than is given, and one just inside the true gap may be missed."], "on_the_method": {"known_error": "Twenty donors' levels were 0.13 eV from measured ones on average, but the eight deeper than 0.1 eV were 0.3 off and the worst 1.2."}}, "run_times": {"this_property": ["Our DFT code, r²SCAN single point (13 atoms, 80 k-points): 5 s on 4 vCPUs (Intel Xeon 6975P-C).", "Our DFT code, HSE06 single point with band energies (13 atoms, 48 k-points, bands at 1 k-point): 3.9 min on 16 vCPUs (AMD EPYC).", "Our DFT code, r²SCAN single point with band energies (13 atoms, 144 k-points, bands at 4 k-points): 7 s on 4 vCPUs (AMD EPYC).", "Our DFT code, r²SCAN DFPT Γ-point phonons, permittivity and Born charges with their ground state (13 atoms, 80 k-points, further k-points of its own for the field's response): 16 s on 16 vCPUs (AMD EPYC).", "pydefect, finite-size charge corrections, 12 runs: 2 to 3 s each on 4 vCPUs (AMD EPYC), summing to 28 s.", "Its runs, timed or not, include those on the perfect crystal, and the semilocal search for the defect's structures."]}}